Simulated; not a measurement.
{"formula": "BiSnSbO6", "space_group": "P312", "property": "point defect", "of": {"defect": "Bi vacancy"}, "method": {"name": "r²SCAN supercell at one k-point, searched from several starting structures in PBEsol, corrected for its size, and set against HSE06's band edges", "program": "VASP 6.6.1, with our DFT code for the band edges and the permittivity, and pydefect 0.10.1 for the correction", "known_error": "This sort of defect wasn't checked systematically, but donors' levels deeper than 0.1 eV were 0.4 eV from measured ones on average, and anion vacancies' 0.6 eV, and localised holes were up to 0.8 eV too deep; formation energies were 0.5 eV off for Schottky and Frenkel pairs, nearly all in halides, and a like calculation of neutral oxygen vacancies was 0.8 eV off."}, "notes": ["Charges from +3 to −3 were calculated, in a supercell of 72 atoms whose images lie 9.9 Å apart. There, at one mean-value k-point, away from Γ, VASP relaxed 35 defect structures with PBEsol, and then, with r²SCAN, the best at each charge that the defect held. A relaxation stops, often at its first step in the second functional, once it is predicted to gain under 4 meV more in the first or 8 meV in the second, and that gain is counted. One that runs out of steps may have up to 50 meV left. The size correction (after Kumagai and Oba) uses a static permittivity of 23 to 25 by axis.", "At a charge of −1 or above, the vacancy's holes can bond the anions around it in many ways. So further starting structures brought those anions together, or moved one towards the empty site. The most promising new structures, if any, were also relaxed in r²SCAN, and count where it finds them clearly lower. A still lower one isn't ruled out.", "The remaining notes are on the crystal's structure and ground state.", "With spin–orbit coupling a gap in r²SCAN is usually too narrow, so it needn't be nearer the real one than the gap without."], "caution": "Some of these results are doubtful; see the notes after them.", "structure": {"cell": {"a": 5.357, "c": 4.965}, "sites": [["Bi", "1a", 0, 0, 0], ["Sn", "1d", "1/3", "2/3", 0.5], ["Sb", "1f", "2/3", "1/3", 0.5], ["O", "6l", 0.3697, 0.01, 0.2791]], "relaxed_in": "r²SCAN", "starting_structure": "a calculated one, made by putting other elements into a structure from the Materials Project or the Crystallography Open Database and relaxing it with the learned potential PET-OMat"}, "values": {"host_band_gap_eV": 3.45, "stable_charges": null, "transition_levels": [{"charges": "-1/-2", "above_valence_band_eV": null, "below_conduction_band_eV": null}, {"charges": "-2/-3", "above_valence_band_eV": 0.76, "below_conduction_band_eV": 2.69, "kind": "hole localised at the defect"}], "formation_energy_with_fermi_level_at_valence_band_top_eV": {"+1": 6.46, "-1": null, "-2": 7.33, "-3": 8.09}, "formation_energy_with_fermi_level_in_mid_gap_eV": 2.91, "growth_for_these_energies": {"favours_the_defect": "most", "chemical_potentials_from_elements_at_0_K_eV": {"Bi": -2.36}, "in_equilibrium_with": ["the phases into which the crystal would decompose, in its place", "O₂ gas at 1000 K and 1 bar", "solid BiSbO₄ from the Materials Project", "solid BiSb₃O₈ from our own calculations"]}, "opposite_growth": {"chemical_potentials_from_elements_at_0_K_eV": {"Bi": -0.08}, "in_equilibrium_with": ["the phases into which the crystal would decompose, in its place", "solid SnO₂ from the Materials Project", "solid BiSbO₄ from the Materials Project", "solid Sb₂O₃ from the Materials Project", "solid Bi₂Sn₂O₇ from OQMD"], "adds_to_formation_energy_eV": 2.28}, "unpaired_electrons": {"-2": 1, "-3": 0}, "capture_of_a_carrier": {"charge_before": -2, "captures": "electron", "zero_phonon_line_eV": 2.69, "relaxation_energy_eV": 1.16, "mean_phonon_energy_meV": 59, "huang_rhys_factor": 19.8, "classical_barrier_to_nonradiative_capture_eV": 0.51, "emission_peak_if_radiative_eV": 1.53, "emission_width_at_300_K_eV": 0.68}}, "ground_state": {"method": "r²SCAN", "program": "our DFT code", "energy_above_hull_meV_per_atom": 30, "magnetic_order": "none"}, "notes_on_the_results": {"notes": ["Aligned by the mean electrostatic potential, HSE06's valence-band top lies 0.48 eV below r²SCAN's, and its conduction-band bottom 0.21 eV above r²SCAN's, whose gap is 2.76 eV with the supercell's settings. These values leave out spin–orbit coupling, which narrows the ground state's gap by 0.39 eV. Unless it is said below, a deep level stays put while those edges move, so its depth changes by that edge's shift.", "The level (−1/−2) isn't given: a further hole may well be held like the one before it, but this method can't show how deeply. At the level (−2/−3) the hole is localised on a single O (one with 1 Sb and 1 Sn neighbours). Its energy is taken from the orbital that it empties, in the distorted cell with that orbital filled, since r²SCAN would spread it out, and moves with the valence-band top from r²SCAN to HSE06.", "At a charge of −3, its 6 nearest O (at first 2.40 Å away) move about 0.1 Å outwards. At a charge of +1, with two unpaired electrons and 97% of the atoms' spin on two O, one O atom nearby moves 1.3 Å towards the site, and then has 1 O at 1.22 Å, while one other O atom moves 1.2 Å towards the site. At a charge of −2 the defect has the localised hole. 85% of its orbital is on one O. The O's bond to Sb, of 1.93 Å, lengthens by 0.13 Å, and its bond to Sn, of 2.00 Å, lengthens by 0.14 Å.", "At a charge of +3 it or the atoms near it can rearrange, but the best such structure that was found misses being stable by 0.48 eV where it comes nearest: one O atom nearby moves 2.6 Å, into the empty site, and then has 1 O at 1.27 Å, while one other O atom moves 2.0 Å towards the site.", "These energies put the crystal 30 meV per atom above its competing phases of other formulas, which is within the functional's error, so it is taken as level with them, which narrows the chemical potentials' range or fixes them.", "At a charge of −2 the defect can capture an electron from the conduction-band bottom, which frees 2.69 eV. The atoms then move, by 2.6 amu^½ Å in mass-weighted distance, and give 1.16 eV to phonons, so the emission peaks at 1.53 eV. Of that relaxation, 0.33 eV is the correction for the cell's size, mostly for the ions' polarisation beyond it. The motion and its forces are only those within the cell. By the forces that set off that motion, the phonons' mean energy is 59 meV, and so the Huang–Rhys factor is 20. That makes the band 0.61 eV wide at half its height in the cold, and 0.68 eV at 300 K. The two states' parabolas cross 0.51 eV up, which is the classical barrier to capture without light. Any error in HSE06's gap passes into these energies. Stiff modes rule the phonons' mean energy, so the Huang–Rhys factor is a lower bound. In our tests in GaN, this method's emission peaks were 0.15 to 0.9 eV too low.", "These further numbers aren't settled. By r²SCAN's own states, at +3, +2, +1, 0, −1 and −3, without the trapped one, (+1/−3) lies 0.41 eV above the valence-band top.", "With the Fermi level at the conduction-band bottom, Sn on Bi's site and a distant vacancy of Sn together cost 0.9 eV less, so there this vacancy may turn into such a pair. Whether a charge more positive than −1 is stable isn't known, since that turns on an energy that this method can't give.", "These numbers aren't settled, and are only for information. The charges that came out stable are +1, −2 and −3. With the Fermi level at the valence-band top, the formation energy came out at 6.93 eV at a charge of +3, 6.65 eV at +2, 7.25 eV at 0 and 7.26 eV or less at −1. A bound isn't a run's energy, but that of the next charge with a weakly bound carrier added. Counted from the valence-band top, the runs put the level (+1/−2) at 0.29 eV.", "O₂ is taken as no richer than at 1000 K and 1 bar, and all else is at 0 K. With the Fermi level less than 0.75 eV below the conduction-band bottom its energy is below zero, so it would form until it had pushed the Fermi level back.", "The size correction reaches 2.0 eV, so the energy at a charge of −3 is less sure. Each charge's spin was chosen at a k-point that splits degenerate levels, and in PBEsol unless another came close there, so a higher one may be the true one. Only the nearest neighbours are listed, so longer bonds may be left out. In such a compound of Bi, HSE06's gap may be too wide as well as too narrow, and the levels' depths err with it. The edges' error also passes into the formation energies of charged states, and of those with a shallow or localised carrier.", "Another form of this crystal is 1 meV per atom lower, so this one may be unstable to a distortion that this supercell can't hold.", "The remaining notes are on the crystal's structure and ground state.", "Without spin–orbit coupling, a wide gap in r²SCAN of an oxide of Bi is typically within about 10% of the measured edge of absorption."]}, "run_times": {"this_property": ["Our DFT code, r²SCAN single point (9 atoms, 96 k-points): 7 s on 4 vCPUs (AMD EPYC).", "Our DFT code, HSE06 single point with band energies (9 atoms, 96 k-points, bands at 2 k-points): 46 s on 16 vCPUs (Intel Xeon).", "Our DFT code, r²SCAN single point with band energies (9 atoms, 150 k-points, bands at 4 k-points): 14 s on 4 vCPUs (Intel Xeon).", "Our DFT code, r²SCAN DFPT Γ-point phonons, permittivity and Born charges with their ground state (9 atoms, 96 k-points, further k-points of its own for the field's response): 39 s on 16 vCPUs (Intel Xeon).", "pydefect, finite-size charge corrections, 42 runs: 2 to 5 s each on 4 vCPUs (AMD EPYC), summing to 2.1 min.", "Its runs, timed or not, include those on the perfect crystal, and any on an element, but not those behind its hull of competing phases."]}}